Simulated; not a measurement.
{"series": "Zr adatoms on faces of Cu", "what_changes": "the face", "about": "These values are gathered from the members' own records, and the series may have further members that aren't given here. A pair of members is compared in the methods that have both. The methods disagree on it if two put it in opposite orders, each by more than any stated margin, and it's otherwise too close to tell if one is within that margin. Signs are counted likewise. A percentage is null where the mean size is within the margin. Agreement between methods doesn't show that they're right.", "quantities": [{"quantity": "barrier for hopping, in the easiest direction, in eV", "methods_and_checks": ["Plane-wave PAW in the DFT code. Sites and paths were searched on a learned potential that was corrected to each member's first method, and were converged in every semilocal one, while any hybrid's values are single points. A barrier for hopping is the highest saddle on the lowest route that was found from the adatom's lowest site to a copy of it, less that site's energy. On flat faces, mostly of metals, r²SCAN+rVV10's barriers have a median error of 26% against 87 measurements, which misses our mark of 20%."], "members": [{"member": "Cu(100)", "r²SCAN+rVV10": 0.481, "PBEsol": 0.488, "RPBE": 0.436}, {"member": "Cu(110)", "note": "Its own record lists a doubt, and the adatom is only metastable on the surface. A rearranged structure has an adsorption energy of -5.58 eV in r²SCAN+rVV10.", "r²SCAN+rVV10": 0.067, "PBEsol": 0.032, "RPBE": 0.033}, {"member": "Cu(111)", "note": "Its own record lists a doubt.", "r²SCAN+rVV10": 0.012, "PBEsol": 0.035, "RPBE": 0.024}], "agreement": {"margin": 0.02, "all methods": {"on_each_member's_sign": {"agree": 2, "disagree": 0, "too_close_to_tell": 1}, "on_each_pair's_order": {"agree": 2, "disagree": 0, "too_close_to_tell": 1}}, "PBEsol against r²SCAN+rVV10": {"on_each_member's_sign": {"agree": 2, "disagree": 0, "too_close_to_tell": 1}, "on_each_pair's_order": {"agree": 2, "disagree": 0, "too_close_to_tell": 1}, "mean_difference": -0.00167, "mean_absolute_difference_as_percent_of_the_mean_size": 11.6, "mean_absolute_difference_in_changes_between_members_as_percent_of_their_mean_size": 12.4}, "RPBE against r²SCAN+rVV10": {"on_each_member's_sign": {"agree": 2, "disagree": 0, "too_close_to_tell": 1}, "on_each_pair's_order": {"agree": 2, "disagree": 0, "too_close_to_tell": 1}, "mean_difference": -0.0223, "mean_absolute_difference_as_percent_of_the_mean_size": 16.2, "mean_absolute_difference_in_changes_between_members_as_percent_of_their_mean_size": 12.2}}}, {"quantity": "barrier for exchange with a surface atom, in eV", "methods_and_checks": ["Plane-wave PAW in the DFT code. Sites and paths were searched on a learned potential that was corrected to each member's first method, and were converged in every semilocal one, while any hybrid's values are single points. In an exchange the adatom takes a surface atom's place, and that atom becomes the adatom. On flat faces, mostly of metals, r²SCAN+rVV10's barriers have a median error of 26% against 87 measurements, which misses our mark of 20%."], "members": [{"member": "Cu(100)", "r²SCAN+rVV10": 0.737, "PBEsol": 0.672, "RPBE": 0.494}, {"member": "Cu(110)", "note": "Its own record lists a doubt, and the adatom is only metastable on the surface. A rearranged structure has an adsorption energy of -5.58 eV in r²SCAN+rVV10.", "r²SCAN+rVV10": 0.071, "PBEsol": 0.034, "RPBE": 0.022}], "agreement": {"margin": 0.02, "all methods": {"on_each_member's_sign": {"agree": 2, "disagree": 0}, "on_each_pair's_order": {"agree": 1, "disagree": 0}}, "PBEsol against r²SCAN+rVV10": {"on_each_member's_sign": {"agree": 2, "disagree": 0}, "on_each_pair's_order": {"agree": 1, "disagree": 0}, "mean_difference": -0.051, "mean_absolute_difference_as_percent_of_the_mean_size": 12.6, "mean_absolute_difference_in_changes_between_members_as_percent_of_their_mean_size": 4.2}, "RPBE against r²SCAN+rVV10": {"on_each_member's_sign": {"agree": 2, "disagree": 0}, "on_each_pair's_order": {"agree": 1, "disagree": 0}, "mean_difference": -0.146, "mean_absolute_difference_as_percent_of_the_mean_size": 36.1, "mean_absolute_difference_in_changes_between_members_as_percent_of_their_mean_size": 29.1}}}, {"quantity": "adsorption energy, in eV", "methods_and_checks": ["Plane-wave PAW in the DFT code. Sites and paths were searched on a learned potential that was corrected to each member's first method, and were converged in every semilocal one, while any hybrid's values are single points. An adsorption energy is from the clean slab and the free atom, and is negative where the atom binds. Against 26 measured adsorption energies of metal atoms, nearly all on metals, r²SCAN+rVV10's median error is 26% (0.53 eV; always guessing the measured median gives 15%), and it binds too strongly in 21. That misses our mark of 10%."], "members": [{"member": "Cu(100)", "r²SCAN+rVV10": -4.338, "PBEsol": -5.12, "RPBE": -3.815}, {"member": "Cu(110)", "note": "Its own record lists a doubt, and the adatom is only metastable on the surface. A rearranged structure has an adsorption energy of -5.58 eV in r²SCAN+rVV10.", "r²SCAN+rVV10": -4.914, "PBEsol": -5.718, "RPBE": -4.412}, {"member": "Cu(111)", "note": "Its own record lists a doubt.", "r²SCAN+rVV10": -4.101, "PBEsol": -4.706, "RPBE": -3.547}], "agreement": {"margin": 0.02, "all methods": {"on_each_member's_sign": {"agree": 3, "disagree": 0}, "on_each_pair's_order": {"agree": 3, "disagree": 0}}, "PBEsol against r²SCAN+rVV10": {"on_each_member's_sign": {"agree": 3, "disagree": 0}, "on_each_pair's_order": {"agree": 3, "disagree": 0}, "mean_difference": -0.73, "mean_absolute_difference_as_percent_of_the_mean_size": 16.4, "mean_absolute_difference_in_changes_between_members_as_percent_of_their_mean_size": 24.5}, "RPBE against r²SCAN+rVV10": {"on_each_member's_sign": {"agree": 3, "disagree": 0}, "on_each_pair's_order": {"agree": 3, "disagree": 0}, "mean_difference": 0.526, "mean_absolute_difference_as_percent_of_the_mean_size": 11.8, "mean_absolute_difference_in_changes_between_members_as_percent_of_their_mean_size": 6.4}}}]}